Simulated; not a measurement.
{"formula": "RuCuGa2", "space_group": "P4/mmm", "property": "Mössbauer parameters", "of": {"nucleus": "99Ru"}, "method": {"name": "r²SCAN", "program": "dft", "known_error": "In our tests its isomer shifts missed 11 measured ones by 0.06 mm/s on average, of a range of 1.9."}, "notes": ["The parameters are for atoms at rest. Velocities are for the γ ray of 89.4 keV. The coupling is eQVzz, for the excited level's tabulated quadrupole moment Q of +231 mb (Stone, IAEA, INDC(NDS)-0833, 2021).", "The isomer shift is against Ru metal, from the density at the nucleus by a straight line that is fitted to the measured shifts of 11 sites. Four of those are complex ions, which we calculated in salts of our own choice. We haven't compared this nucleus's calculated couplings with measured ones."], "structure": {"cell": {"a": 3.11, "c": 5.539}, "sites": [["Ru", "1a", 0, 0, 0], ["Cu", "1b", 0, 0, 0.5], ["Ga", "2h", 0.5, 0.5, 0.248]], "relaxed_in": "r²SCAN", "starting_structure": "a calculated one from the Alexandria database"}, "values": {"sites": {"Ru": {"isomer_shift_mm_per_s": -0.61, "quadrupole_coupling_mm_per_s": -0.07, "Vzz_1e21_V_per_m2": -0.89, "asymmetry": 0, "Vzz_axis": "along c (towards a neighbouring Cu)"}}}, "ground_state": {"method": "r²SCAN", "program": "dft", "energy_above_hull_meV_per_atom": 102, "magnetic_order": "none"}, "notes_on_the_results": {"notes": ["By Löwdin's projections, Ru's d orbitals hold 7.59 electrons, and dxy + dx²−y² − (dxz + dyz)/2 − dz² is −0.12, with z along the axis of Vzz. These counts move charge from anions to cations, so they compare only between sites with like neighbours, and to about 0.03 electron. A positive imbalance makes Vzz more positive, but uneven p orbitals, which aren't counted, often outweigh it."]}, "run_times": {"this_property": ["r²SCAN single point with electric field gradients (4 atoms, 18,144 k-points): 24 s on 16 vCPUs (Intel Xeon).", "r²SCAN single point with electric field gradients (4 atoms, 7,220 k-points): 47 s on 4 vCPUs (Intel Xeon).", "r²SCAN single point (4 atoms, 3,872 k-points): 39 s on 4 vCPUs (Intel Xeon).", "Together these used 12 vCPU-minutes."]}}